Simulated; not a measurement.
{"formula": "Ta4RhIr3", "space_group": "Pmmm", "property": "optical response and colour of a metal", "method": {"name": "r²SCAN", "program": "dft", "known_error": "In our tests on 21 metals, its reflectance near 633 nm missed the measured one by 4 percentage points in the median, but by 19 to 28 in copper, TiN and AuAl₂, and in an earlier test by 38 in VN."}, "notes": ["The spectrum is that of independent particles, without local fields or spin–orbit coupling. The free electrons' damping isn't calculated, but taken as 0.1 eV. The transitions between bands are smeared by 0.1 eV, and their lifetimes, which would smooth peaks and dips, are left out.", "A reflectance is a flat surface's at normal incidence, and the colour is that of its mirror reflection in daylight. They and ε are means over polarisations. The film is free-standing and has that mean ε, and the sunlight is AM1.5G. The sphere is far smaller than the wavelength, and a value for a range is a mean over photon energy. The dip is the lowest clear local minimum from 390 to 750 nm, and its place is only rough.", "The lowest plasmon is taken as the first energy at which ε₁ rises through zero with an ε₂ under 2, or under 5 if that zero is sharp."], "structure": {"cell": {"a": 3.836, "b": 4.058, "c": 8.111}, "sites": [["Ta", "1a", 0, 0, 0], ["Ta", "1c", 0, 0, 0.5], ["Ta", "2r", 0, 0.5, 0.2507], ["Rh", "1f", 0.5, 0.5, 0], ["Ir", "1h", 0.5, 0.5, 0.5], ["Ir", "2s", 0.5, 0, 0.2486]], "relaxed_in": "r²SCAN", "starting_structure": "a calculated one from the Alexandria database"}, "values": {"unscreened_plasma_energy_of_free_electrons_eV": 7.12, "least_unscreened_plasma_energy_over_polarisations_eV": 6.91, "polarisation_of_plasmon_and_onset": "none, as they are those of the mean ε", "lowest_plasmon_eV": null, "interband_onset_eV": null, "reflectance_percent": {"450 nm": 57, "550 nm": 51, "633 nm": 44, "650 nm": 42}, "permittivity_at_633_nm": {"ε1": 12, "ε2": 15}, "dip_in_reflectance": {"wavelength_nm": 740, "reflectance_percent": 38}, "interband_ε2": {"0.5 eV": 39, "0.75 eV": 19, "1 eV": 11, "1.25 eV": 6.8, "1.5 eV": 7.7, "2 eV": 16, "3 eV": 25, "5 eV": 14}, "colour_CIELAB": {"L*": 76, "a*": -3, "b*": -6, "C*": 7}, "sunlight_absorbed_by_an_opaque_piece_percent": 38, "daylight_through_a_10_nm_film_percent": 19, "width_of_hyperbolic_range_eV": 0.0, "absorption_of_a_small_sphere_in_water_um2_per_um3": {"400 to 700 nm": 8.7, "700 to 1350 nm": 8.1}, "mean_interband_ε2_from_800_to_2500_nm": 14}, "ground_state": {"method": "r²SCAN", "program": "dft", "energy_above_hull_meV_per_atom": 18, "magnetic_order": "none"}, "notes_on_the_results": {"notes": ["The free electrons' plasma energy is 7.12 eV (7.4 along a, 7.1 along b and 6.9 along c). The mean ε₁ first rises through zero at 1.57 eV, but with an ε₂ of 9.6 that is too damped to count as a plasmon. The mean ε has no plasmon up to 24 eV.", "Up to 8 eV, the mean ε₂ of the transitions between bands has a local peak of 28 at 2.6 eV. It is already over 1 at 0.3 eV, the lowest energy that is looked at, so no onset is given.", "At 633 nm, depending on the polarisation, it reflects 39% along a, 46% along b and 46% along c, a contrast of 7 points.", "Between 0.5 and 5 eV, a small sphere of it in water absorbs with its most prominent peak at 1.50 eV, where its cross-section for each volume is 18 μm² per μm³ and ε is −4.7 + 7.3i for the polarisation that absorbs most. By 5 eV that cross-section has risen further, to 39. The sphere's plasmon needs ε₁ near −3.5 and a small ε₂.", "From 2.78 eV to 5.08 eV, ε₁ is negative for one polarisation and positive for another, and that is the widest of several such stretches. But to count as hyperbolic it has to be larger in size than ε₂ in both, and no such range is 0.05 eV wide. Within that stretch it comes nearest at 4.04 eV, where ε is 4.9 + 13i along a, −4.9 + 14i along b and −5.0 + 13i along c."]}, "run_times": {"this_property": ["r²SCAN single point with independent-particle optics (8 atoms, 448 k-points, 224-point k-mesh for the optics, 141 bands, k·p interpolation between the k-points): 3.3 min on 4 vCPUs (AMD EPYC)."]}}